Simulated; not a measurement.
{"formula": "SrBiFeTiO6", "space_group": "R3", "property": "phonon spectrum", "method": {"name": "harmonic phonons by finite displacements in r²SCAN+U", "program": "The DFT code for the forces and phonopy 4.13 for the dynamical matrices, with our own scripts for the force constants, their interpolation and the sums", "known_error": "In our tests of r²SCAN on magnetic insulators, mostly with a U, the highest optical frequency at Γ, without any longitudinal shift, was typically 1% from the measured one and at worst 35% (17 crystals), and the entropy, which lacks the spins' part, up to 22% too low (4). Those tests had phonopy's usual interpolation, and not this one, which hasn't been tested against measurement. It's least sure for the softest sound waves, which it can make too stiff or too soft, and so for the displacements, above all in layers, chains or molecules."}, "notes": ["The force constants are from frozen waves at 8 distinct wavevectors, on a superlattice that is at least 11 Å across.", "Its magnetic state has less symmetry than its space group, as has any distortion that comes with it, which can split modes, and where it makes two kinds of one named point, the softer is listed.", "The LO–TO splitting is from Born charges and ε∞ found by perturbation theory with PBEsol+U, on the crystal as relaxed in PBEsol+U, with a U of 3.5 eV on Fe, so the longitudinal modes and the highest frequency are less sure than the rest.", "The optical frequencies at Γ are without the shift of the longitudinal modes.", "The sums over the modes are given whether or not the crystal survives to each temperature, and leave out anharmonicity, thermal expansion and the spins' part.", "An instability between the calculated wavevectors could be missed, as could a weak one to a uniform strain.", "The Debye temperature is that of a Debye spectrum with the same mean frequency, and can lie far from the usual one, which rests on the sound waves.", "Wavevectors q are in the reciprocal axes of the conventional cell.", "The vibrations are calculated without spin–orbit coupling, which can shift them with such heavy atoms.", "The remaining notes are on the crystal's structure and ground state.", "In our tests on oxides, the gap in r²SCAN with a U missed measured ones by 0.5 eV on average, and was about as often too wide as too narrow.", "r²SCAN+U can choose the wrong magnetic order, or give one to a crystal that really has none."], "structure": {"cell": {"a": 5.59, "c": 13.739}, "sites": [["Sr", "3a", 0, 0, 0], ["Bi", "3a", 0, 0, 0.475], ["Fe", "3a", 0, 0, 0.7575], ["Ti", "3a", 0, 0, 0.2496], ["O", "9b", 0.0209, 0.558, 0.0221], ["O", "9b", 0.1142, 0.3377, 0.8492]], "relaxed_in": "r²SCAN+U (U = 2.5 eV on Fe and 1.4 eV on Ti)", "starting_structure": "a calculated one from the Materials Project"}, "values": {"has_imaginary_modes": false, "highest_frequency_cm-1": 773, "optical_frequencies_at_gamma_cm-1": [90, 90, 125, 149, 149, 156, 200, 200, 208, 253, 254, 271, 305, 308, 308, 341, 341, 365, 409, 410, 444, 494, 494, 550, 550, 565, 759], "highest_longitudinal_frequency_at_gamma_cm-1": 773, "frequencies_at_zone_boundary_cm-1": {"q = (0, 0, 3/2)": [49, 49, 105, 110, 110, 116, 163, 163, 212, 236, 237, 243, 253, 268, 268, 300, 308, 308, 359, 359, 409, 409, 449, 455, 455, 531, 561, 561, 674, 770], "q = (0, 1/2, 1)": [53, 76, 87, 95, 108, 128, 145, 169, 196, 205, 216, 249, 263, 276, 287, 297, 304, 333, 353, 373, 402, 416, 458, 462, 490, 512, 546, 569, 686, 729], "q = (1/2, 0, 1/2)": [59, 71, 83, 92, 103, 111, 148, 175, 190, 203, 225, 249, 260, 269, 282, 296, 318, 338, 362, 366, 388, 414, 442, 461, 473, 514, 544, 570, 710, 749]}, "dispersion_cm-1": {"(ζ, 0, 0)": {"ζ = 0": [0, 0, 0, 90, 112, 125, 149, 156, 159, 200, 204, 207, 253, 271, 298, 305, 308, 332, 341, 365, 404, 409, 444, 445, 494, 497, 550, 565, 683, 759], "ζ = 3/4*": [51, 69, 93, 105, 114, 120, 164, 166, 194, 215, 232, 241, 262, 268, 278, 290, 313, 338, 352, 360, 395, 412, 446, 456, 486, 504, 556, 570, 681, 755], "ζ = 3/2": [53, 76, 87, 95, 108, 128, 145, 169, 196, 205, 216, 249, 263, 276, 287, 297, 304, 333, 353, 373, 402, 416, 458, 462, 490, 512, 546, 569, 686, 729]}, "(ζ, ζ, 0)": {"ζ = 0": [0, 0, 0, 90, 112, 125, 149, 156, 159, 200, 204, 207, 253, 271, 298, 305, 308, 332, 341, 365, 404, 409, 444, 445, 494, 497, 550, 565, 683, 759], "ζ = 1/3*": [63, 76, 88, 102, 110, 119, 165, 175, 198, 205, 215, 240, 261, 268, 290, 300, 318, 336, 362, 375, 381, 415, 443, 463, 481, 514, 544, 575, 707, 727], "ζ = 1/2": [53, 76, 87, 95, 108, 128, 145, 169, 196, 205, 216, 249, 263, 276, 287, 297, 304, 333, 353, 373, 402, 416, 458, 462, 490, 512, 546, 569, 686, 729]}, "(0, 0, ζ)": {"ζ = 0": [0, 0, 0, 90, 90, 125, 149, 149, 172, 200, 200, 208, 253, 254, 292, 308, 308, 341, 341, 342, 409, 410, 424, 494, 494, 509, 550, 550, 643, 773], "ζ = 3/4*": [36, 43, 91, 92, 110, 121, 149, 160, 177, 219, 220, 224, 262, 264, 280, 300, 313, 325, 343, 355, 398, 419, 437, 472, 476, 520, 556, 557, 658, 773], "ζ = 3/2": [49, 49, 105, 110, 110, 116, 163, 163, 212, 236, 237, 243, 253, 268, 268, 300, 308, 308, 359, 359, 409, 409, 449, 455, 455, 531, 561, 561, 674, 770]}}, "density_of_states": {"bin_width_cm-1": 40, "percent_of_modes": [0, 7, 11, 5, 7, 9, 8, 10, 7, 6, 5, 7, 6, 3, 3, 0, 1, 3, 3, 0]}, "mean_frequency_cm-1": 316, "mean_frequency_by_element_cm-1": {"Sr": 132, "Bi": 99, "Fe": 247, "Ti": 324, "O": 392}, "debye_temperature_of_the_mean_frequency_K": 605, "widest_gap_cm-1": 67, "branch_groups": [{"branches": 6, "range_cm-1": [0, 129], "kinetic_energy_percent": {"Bi": 45, "Sr": 36, "O": 11}}, {"branches": 20, "range_cm-1": [136, 531], "kinetic_energy_percent": {"O": 69, "Fe": 13, "Ti": 12}}, {"branches": 2, "range_cm-1": [543, 576], "kinetic_energy_percent": {"O": 88, "Ti": 11}}, {"branches": 1, "range_cm-1": [643, 711], "kinetic_energy_percent": {"O": 89}}, {"branches": 1, "range_cm-1": [725, 773], "kinetic_energy_percent": {"O": 94}}], "zero_point_energy_meV_per_atom": 58.7, "vibrational_free_energy_meV_per_atom": {"50 K": 58, "100 K": 56, "200 K": 46, "298 K": 27, "600 K": -69, "1000 K": -252}, "vibrational_entropy_J_per_K_mol_atoms": {"50 K": 1.8, "100 K": 6.0, "200 K": 14.8, "298 K": 22.2, "600 K": 37.6, "1000 K": 49.9}, "isochoric_heat_capacity_J_per_K_mol_atoms": {"50 K": 3.7, "100 K": 9.0, "200 K": 16.5, "298 K": 20.1, "600 K": 23.5, "1000 K": 24.4}, "isochoric_specific_heat_at_298_K_J_per_g_K": 0.404, "mean_on_site_force_constant_N_per_m": {"Sr": 109, "Bi": 189, "Fe": 233, "Ti": 360, "O": 171}, "rms_displacement_along_one_axis_at_298_K_Å": {"Sr": 0.085, "Bi": 0.082, "Fe": 0.069, "Ti": 0.065, "O": 0.087}, "rms_displacement_along_one_axis_at_0_K_Å": {"Sr": 0.041, "Bi": 0.032, "Fe": 0.039, "Ti": 0.038, "O": 0.058}, "rms_displacement_by_axis_at_298_K_Å": {"Sr": {"c": 0.086, "perpendicular to c": 0.084}, "Bi": {"c": 0.066, "perpendicular to c": 0.089}, "Fe": {"c": 0.07, "perpendicular to c": 0.068}, "Ti": {"c": 0.06, "perpendicular to c": 0.067}, "O": {"c": 0.085, "perpendicular to c": 0.088}}}, "ground_state": {"method": "r²SCAN+U", "program": "dft", "energy_above_hull_meV_per_atom": 21, "magnetic_order": "antiferromagnetic"}, "notes_on_the_results": {"notes": ["For the interpolation, each force constant, apart from the dipoles' part, which is summed by Ewald's method, is shared among its pair's periodic images, with weights that fall as the seventh power of their distance, and the shares are then adjusted to meet Born and Huang's conditions of rotational invariance and zero stress. That leaves the modes at the superlattice's own wavevectors as they were calculated.", "The zone's boundary is listed only where a wave doubles the cell. The softest mode there has 86% of its kinetic energy on Bi, and moves the atoms mostly perpendicular to c. Bi moves furthest.", "The forces are those of its calculated antiferromagnetic order at 0 K.", "The dispersion's lines are in the reciprocal axes of the conventional cell, and run from Γ up to the wave that doubles the primitive cell. A point with * is interpolated, which is least sure for the lowest branches, and can make a real mode imaginary, or an imaginary one real. At ζ = 0 the longitudinal modes have their shift for that direction. The moments make some equivalent directions unlike. Each line is only one of those, and its indices don't say which."]}, "run_times": {"this_property": ["r²SCAN+U single point, 280 runs (spin-polarised): from 10 s (20 atoms, 96 k-points) to 79 s (40 atoms, 48 k-points) on 16 vCPUs, summing to 2.7 h.", "PBEsol+U single point (20 atoms, 32 k-points, spin-polarised): 21 s on 4 vCPUs (AMD EPYC).", "PBEsol+U single point (20 atoms, 168 k-points, spin-polarised): 24 s on 16 vCPUs (AMD EPYC).", "PBEsol+U relaxation (20 atoms, 32 k-points, spin-polarised, 8 steps): 20 s on 16 vCPUs (AMD EPYC).", "PBEsol+U single point with band energies, 3 runs (20 atoms, 168 k-points, spin-polarised): from 30 s (bands at 30 k-points) to 64 s (bands at 155 k-points) on 16 vCPUs (AMD EPYC), summing to 2.4 min.", "PBEsol+U DFPT permittivity and Born charges with their ground state (20 atoms, 75 k-points, further k-points of its own for the field's response, spin-polarised): 2.7 min on 16 vCPUs (AMD EPYC).", "phonopy, phonon spectrum and thermal properties from given force constants (10 atoms): 6 s on 4 vCPUs (AMD EPYC).", "phonopy, phonon spectrum and thermal properties from given force constants (10 atoms): 44 s on 1 vCPU (Intel Xeon).", "phonopy, phonon density of states from given force constants (10 atoms): 18 s on 1 vCPU (Intel Xeon).", "phonopy, phonon dispersion from given force constants (10 atoms): 1 s on 1 vCPU (Intel Xeon).", "Together these used 44 vCPU-hours."]}}